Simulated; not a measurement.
{"series": "Ions by the loss of Cl from BClₙ(NMe3), in the gas", "what_changes": "the number of Cl ligands, n", "about": "These values are gathered from the members' own records, and the series may have further members that aren't given here. A pair of members is compared in the methods that have both. The methods disagree on it if two put it in opposite orders, each by more than any stated margin, and it's otherwise too close to tell if one is within that margin. Signs are counted likewise. A percentage is null where the mean size is within the margin. Agreement between methods doesn't show that they're right.", "quantities": [{"quantity": "the threshold at 0 K of dissociative attachment, with the electron on what is lost, in eV", "methods_and_checks": ["A threshold is the least energy that an electron has to bring for the parts at rest, with no barrier or resonance calculated, and a negative one means that the step gives out energy. Single points in PySCF, in a triple-zeta basis with diffuse functions (quadruple zeta for CCSD(T)), on ωB97X-D3(BJ) structures, with a shared spin–orbit shift and, unless the value is vertical, zero-point energy. A member may never have been made. Each ion has the lowest form that any start reached. Other isomers weren't searched for, and may lie lower. Thresholds of attachment aren't checked against measurements."], "members": [{"member": "e⁻ + BCl(NMe3) → B(NMe3) + Cl⁻", "ωB97M-V": 1.36, "PBE0-D3(BJ)": 1.27, "r²SCAN-D4": 1.2, "B2GP-PLYP-D3(BJ)": 1.27, "CCSD(T)": 1.31}, {"member": "e⁻ + BCl2(NMe3) → BCl(NMe3) + Cl⁻", "ωB97M-V": 0.72, "PBE0-D3(BJ)": 1.09, "r²SCAN-D4": 1.11, "B2GP-PLYP-D3(BJ)": 0.91, "CCSD(T)": 0.75}, {"member": "e⁻ + BCl3(NMe3) → BCl2(NMe3) + Cl⁻", "ωB97M-V": 1.49, "PBE0-D3(BJ)": 1.32, "r²SCAN-D4": 1.18, "B2GP-PLYP-D3(BJ)": 1.39, "CCSD(T)": 1.43}], "agreement": {"margin": 0.05, "all methods": {"on_each_member's_sign": {"agree": 3, "disagree": 0}, "on_each_pair's_order": {"agree": 2, "disagree": 0, "too_close_to_tell": 1}}, "PBE0-D3(BJ) against ωB97M-V": {"on_each_member's_sign": {"agree": 3, "disagree": 0}, "on_each_pair's_order": {"agree": 2, "disagree": 0, "too_close_to_tell": 1}, "mean_difference": 0.0367, "mean_absolute_difference_as_percent_of_the_mean_size": 17.6, "mean_absolute_difference_in_changes_between_members_as_percent_of_their_mean_size": 70.1}, "r²SCAN-D4 against ωB97M-V": {"on_each_member's_sign": {"agree": 3, "disagree": 0}, "on_each_pair's_order": {"agree": 2, "disagree": 0, "too_close_to_tell": 1}, "mean_difference": -0.0267, "mean_absolute_difference_as_percent_of_the_mean_size": 24.1, "mean_absolute_difference_in_changes_between_members_as_percent_of_their_mean_size": 90.9}, "B2GP-PLYP-D3(BJ) against ωB97M-V": {"on_each_member's_sign": {"agree": 3, "disagree": 0}, "on_each_pair's_order": {"agree": 3, "disagree": 0}, "mean_difference": 0.0, "mean_absolute_difference_as_percent_of_the_mean_size": 10.6, "mean_absolute_difference_in_changes_between_members_as_percent_of_their_mean_size": 37.7}, "CCSD(T) against ωB97M-V": {"on_each_member's_sign": {"agree": 3, "disagree": 0}, "on_each_pair's_order": {"agree": 3, "disagree": 0}, "mean_difference": -0.0267, "mean_absolute_difference_as_percent_of_the_mean_size": 3.9, "mean_absolute_difference_in_changes_between_members_as_percent_of_their_mean_size": 11.7}}}, {"quantity": "the threshold at 0 K of dissociative ionisation, in eV", "methods_and_checks": ["A threshold is the least energy that an electron has to bring for the parts at rest, with no barrier or resonance calculated, and a negative one means that the step gives out energy. Single points in PySCF, in a triple-zeta basis with diffuse functions (quadruple zeta for CCSD(T)), on ωB97X-D3(BJ) structures, with a shared spin–orbit shift and, unless the value is vertical, zero-point energy. A member may never have been made. Each ion has the lowest form that any start reached. Other isomers weren't searched for, and may lie lower. The check that follows covers only the members that are marked as within it. On 16 measured thresholds of dissociative ionisation (of halomethanes, three hydrides and three carbonyls), ωB97M-V is off by a mean of 0.25 eV (2.1%), which passes the limit of 3% that was set beforehand, as do its trends."], "members": [{"member": "e⁻ + BCl(NMe3) → B(NMe3)⁺ + Cl + 2 e⁻", "ωB97M-V": 10.0, "PBE0-D3(BJ)": 10.13, "r²SCAN-D4": 10.22, "B2GP-PLYP-D3(BJ)": 9.94, "CCSD(T)": 9.95}, {"member": "e⁻ + BCl2(NMe3) → BCl(NMe3)⁺ + Cl + 2 e⁻", "ωB97M-V": 10.36, "PBE0-D3(BJ)": 10.39, "r²SCAN-D4": 10.4, "B2GP-PLYP-D3(BJ)": 10.25, "CCSD(T)": 10.37}, {"member": "e⁻ + BCl3(NMe3) → BCl2(NMe3)⁺ + Cl + 2 e⁻", "ωB97M-V": 10.1, "PBE0-D3(BJ)": 10.08, "r²SCAN-D4": 10.07, "B2GP-PLYP-D3(BJ)": 9.99, "CCSD(T)": 10.11}], "agreement": {"margin": 0.05, "all methods": {"on_each_member's_sign": {"agree": 3, "disagree": 0}, "on_each_pair's_order": {"agree": 2, "disagree": 1}}, "PBE0-D3(BJ) against ωB97M-V": {"on_each_member's_sign": {"agree": 3, "disagree": 0}, "on_each_pair's_order": {"agree": 2, "disagree": 0, "too_close_to_tell": 1}, "mean_difference": 0.0467, "mean_absolute_difference_as_percent_of_the_mean_size": 0.6, "mean_absolute_difference_in_changes_between_members_as_percent_of_their_mean_size": 41.7}, "r²SCAN-D4 against ωB97M-V": {"on_each_member's_sign": {"agree": 3, "disagree": 0}, "on_each_pair's_order": {"agree": 2, "disagree": 1}, "mean_difference": 0.0767, "mean_absolute_difference_as_percent_of_the_mean_size": 1.0, "mean_absolute_difference_in_changes_between_members_as_percent_of_their_mean_size": 69.4}, "B2GP-PLYP-D3(BJ) against ωB97M-V": {"on_each_member's_sign": {"agree": 3, "disagree": 0}, "on_each_pair's_order": {"agree": 2, "disagree": 0, "too_close_to_tell": 1}, "mean_difference": -0.0933, "mean_absolute_difference_as_percent_of_the_mean_size": 0.9, "mean_absolute_difference_in_changes_between_members_as_percent_of_their_mean_size": 13.9}, "CCSD(T) against ωB97M-V": {"on_each_member's_sign": {"agree": 3, "disagree": 0}, "on_each_pair's_order": {"agree": 3, "disagree": 0}, "mean_difference": -0.01, "mean_absolute_difference_as_percent_of_the_mean_size": 0.2, "mean_absolute_difference_in_changes_between_members_as_percent_of_their_mean_size": 16.7}}}]}